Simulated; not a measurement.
{"material": "amorphous Sm₀.₉Ta₀.₁O₁.₆ on GaN", "family": "amorphous insulators on GaN and silicon carbide", "design": {"channel": "GaN", "host": "Sm", "guest": "Ta", "share": 0.1, "nitrogen": 0}, "what": "one cell of amorphous Sm₀.₉Ta₀.₁O₁.₆", "formula": "Sm34Ta4O61", "method": "Quenched from the melt with the learned potential PET-MAD, which also gave the vibrations, and relaxed with its cell in r²SCAN (our DFT code). The gap with vibrations is from one snapshot, so its difference from the gap at rest is noisy. A gap is at Γ. It passes over one filled level for every 20 anions, and up to as many empty ones that are spread over fewer than ten atoms. The optical permittivity is from r²SCAN in VASP.", "check_against_measurements": {"summary": "Barriers for holes were compared with 18 photoemission values from three groups, mostly of simple oxides on GaN. A change of insulator within one group's values was 0.63 eV off, against 1.03 eV for predicting no change, but among the metal oxides alone it was hardly better than predicting no change. Barriers for electrons failed the same check (1.6 eV off, no better than no change), and oxynitrides, the interface's own dipole and the other properties are unchecked.", "properties": {"barrier for holes": {"bar": "missed, with an error in a change of 0.63 eV, where 0.5 was allowed and predicting no change gives 1.03", "least_change_taken_as_resolved": "0.65 eV"}}, "failed": {"barrier for electrons": "an error in a change of 1.63 eV, against a bar of 0.50 and 1.60 for predicting no change"}}, "known_limit": "Against 12 measured cases on GaN and SiC, ten of this method's conduction edges were within about 0.8 eV, as often high as low. MgO's was about 3 eV too low, and that of an oxide of Al and Ti 1.5 eV too high. So a change in the barrier for electrons between insulators was no better than predicting none. Where our DFT code holds a lanthanide's 4f shell in the core, it uses pslibrary's PAW files with an added f projector. That projector was set by agreement with VASP, so a repeat in VASP isn't wholly independent.", "caveats": ["The learned potential treated Sm as Y. DFT has Sm with its 4f shell in the core, so the edges leave out any 4f levels.", "By our own rule, a cell is partly crystallised if its cations' strongest Bragg peak is over half a perfect crystal's. Glassy ones have 0.15 to 0.4 of it, and some lie between.", "The hybrid's gaps of these glasses can miss those of real films by about 2 eV either way. Silica's is 9.9 eV against a measured 8.9 (Afanas'ev and Stesmans, 2000), and MgO's barriers on GaN are 2.3 eV for holes and 0.1 for electrons, against a measured 1.2 and 2.8 (Supardan and colleagues, 2019)."], "quench_ps": 13.8, "partly_crystallised": false, "density_g_cm3": 7.246, "optical_permittivity_zz": 3.968, "gap_ev": {"r2scan": 3.726, "hse06": 4.727, "dielectric_dependent_pbe0": 5.482, "dielectric_dependent_pbe0_with_vibrations": 5.282}, "cations": {"Sm": {"anions_around": 6.559, "median_bond_angstrom": 2.372}, "Ta": {"anions_around": 5.25, "median_bond_angstrom": 1.949}}, "largest_force_left_ev_angstrom": 0.078, "structure_from_learned_potential": {"lattice_angstrom": [[11.419, 0.0, 0.0], [0.0, 11.419, 0.0], [0.0, 0.0, 11.419]], "sites_fractional": [["Sm", 0.2762, 0.9025, 0.4934], ["O", 0.0147, 0.4654, 0.3559], ["O", 0.8047, 0.1422, 0.6602], ["Ta", 0.0536, 0.328, 0.8216], ["Sm", 0.1551, 0.61, 0.3732], ["Sm", 0.9176, 0.7507, 0.9171], ["Sm", 0.3237, 0.4298, 0.7636], ["Sm", 0.221, 0.1252, 0.6939], ["O", 0.819, 0.2051, 0.3864], ["O", 0.2474, 0.2671, 0.1352], ["O", 0.131, 0.4728, 0.8279], ["Sm", 0.5884, 0.5257, 0.5149], ["O", 0.6695, 0.9359, 0.3577], ["O", 0.2797, 0.6213, 0.7865], ["O", 0.3688, 0.0226, 0.1264], ["Sm", 0.5731, 0.8116, 0.4604], ["Sm", 0.1269, 0.3537, 0.4963], ["O", 0.0501, 0.2483, 0.674], ["Sm", 0.5614, 0.3772, 0.0091], ["Ta", 0.617, 0.5885, 0.2239], ["O", 0.4214, 0.8957, 0.345], ["O", 0.2811, 0.2984, 0.6027], ["O", 0.1596, 0.918, 0.3222], ["O", 0.6748, 0.687, 0.5999], ["Sm", 0.1149, 0.6561, 0.6816], ["Sm", 0.2214, 0.0782, 0.2381], ["O", 0.7251, 0.4901, 0.1164], ["O", 0.1356, 0.7504, 0.5092], ["Sm", 0.9597, 0.0368, 0.6865], ["Sm", 0.0927, 0.8157, 0.1613], ["Sm", 0.3807, 0.3427, 0.2632], ["O", 0.6094, 0.9451, 0.6011], ["Ta", 0.3925, 0.7087, 0.6914], ["O", 0.364, 0.0496, 0.5876], ["Sm", 0.8497, 0.3879, 0.0088], ["Sm", 0.5008, 0.034, 0.7385], ["O", 0.4004, 0.754, 0.5347], ["Sm", 0.3134, 0.1618, 0.9836], ["O", 0.8875, 0.3045, 0.1853], ["O", 0.2358, 0.6819, 0.1851], ["Sm", 0.002, 0.8734, 0.4434], ["O", 0.6447, 0.995, 0.8528], ["O", 0.356, 0.7711, 0.9786], ["O", 0.9994, 0.717, 0.3046], ["O", 0.5096, 0.4606, 0.1827], ["Sm", 0.4211, 0.831, 0.1521], ["Sm", 0.7767, 0.563, 0.732], ["O", 0.1547, 0.5188, 0.5609], ["O", 0.8979, 0.4014, 0.812], ["O", 0.5772, 0.2215, 0.1781], ["O", 0.0059, 0.2517, 0.9631], ["O", 0.0958, 0.0378, 0.826], ["Sm", 0.6358, 0.0986, 0.0119], ["O", 0.3355, 0.0382, 0.8365], ["O", 0.9213, 0.8583, 0.0768], ["Sm", 0.972, 0.0363, 0.9796], ["Sm", 0.4433, 0.2217, 0.5223], ["O", 0.0632, 0.1887, 0.2908], ["O", 0.228, 0.4223, 0.333], ["O", 0.8906, 0.9214, 0.8355], ["O", 0.7334, 0.7115, 0.867], ["O", 0.863, 0.9118, 0.5753], ["O", 0.224, 0.2672, 0.8406], ["O", 0.5962, 0.1586, 0.4233], ["O", 0.4074, 0.4926, 0.9394], ["O", 0.7213, 0.261, 0.946], ["Sm", 0.7245, 0.856, 0.7294], ["O", 0.4492, 0.5499, 0.6609], ["Sm", 0.2269, 0.8911, 0.8865], ["Sm", 0.6651, 0.3124, 0.3216], ["O", 0.9947, 0.5063, 0.0965], ["Sm", 0.8846, 0.5613, 0.2541], ["O", 0.7097, 0.4256, 0.619], ["Sm", 0.7092, 0.281, 0.7437], ["O", 0.8288, 0.0825, 0.1196], ["O", 0.7144, 0.4979, 0.3492], ["O", 0.108, 0.0068, 0.5618], ["Sm", 0.0854, 0.3649, 0.1943], ["O", 0.5974, 0.9447, 0.1302], ["O", 0.9024, 0.9907, 0.3208], ["Sm", 0.557, 0.6501, 0.9201], ["O", 0.1353, 0.9931, 0.0691], ["O", 0.11, 0.7461, 0.9566], ["O", 0.5368, 0.6474, 0.3571], ["O", 0.2587, 0.8222, 0.705], ["Ta", 0.9036, 0.1515, 0.2598], ["O", 0.9393, 0.6679, 0.742], ["O", 0.7492, 0.701, 0.2305], ["Sm", 0.7688, 0.889, 0.1993], ["O", 0.5095, 0.7807, 0.7768], ["O", 0.3565, 0.1663, 0.3459], ["Sm", 0.2499, 0.6145, 0.9949], ["O", 0.6523, 0.4837, 0.869], ["O", 0.538, 0.2151, 0.6897], ["Sm", 0.517, 0.0552, 0.2802], ["O", 0.5024, 0.3767, 0.4186], ["O", 0.5478, 0.6888, 0.106], ["Sm", 0.7393, 0.0543, 0.4972], ["O", 0.4851, 0.2126, 0.9502]]}, "structure_after_r2scan": {"lattice_angstrom": [[12.236, 0.562, -0.066], [0.562, 11.201, -0.175], [-0.066, -0.175, 11.42]], "sites_fractional": [["Sm", 0.2887, 0.883, 0.5085], ["O", 0.9978, 0.4659, 0.3601], ["O", 0.7957, 0.1805, 0.6403], ["Ta", 0.0625, 0.3482, 0.8369], ["Sm", 0.1217, 0.5978, 0.3863], ["Sm", 0.9514, 0.6679, 0.9342], ["Sm", 0.3487, 0.3921, 0.732], ["Sm", 0.2201, 0.1137, 0.7032], ["O", 0.8018, 0.2366, 0.3621], ["O", 0.2394, 0.2614, 0.1282], ["O", 0.1091, 0.4978, 0.8907], ["Sm", 0.5599, 0.5465, 0.5114], ["O", 0.6837, 0.9229, 0.3511], ["O", 0.2858, 0.5928, 0.7838], ["O", 0.3807, 0.9907, 0.1244], ["Sm", 0.5813, 0.8397, 0.4796], ["Sm", 0.1095, 0.3364, 0.4988], ["O", 0.0494, 0.2599, 0.6878], ["Sm", 0.5672, 0.3722, 0.0018], ["Ta", 0.5978, 0.5982, 0.2122], ["O", 0.433, 0.9283, 0.3734], ["O", 0.2714, 0.2759, 0.5878], ["O", 0.209, 0.8716, 0.3069], ["O", 0.6829, 0.7081, 0.6049], ["Sm", 0.1164, 0.6775, 0.6991], ["Sm", 0.2288, 0.0774, 0.2299], ["O", 0.6974, 0.458, 0.1283], ["O", 0.1428, 0.7532, 0.5174], ["Sm", 0.9527, 0.0822, 0.6937], ["Sm", 0.1074, 0.7833, 0.1488], ["Sm", 0.3616, 0.3605, 0.2572], ["O", 0.6359, 0.981, 0.6047], ["Ta", 0.3948, 0.6921, 0.7232], ["O", 0.3741, 0.0302, 0.6032], ["Sm", 0.8337, 0.3942, 0.9889], ["Sm", 0.5046, 0.0416, 0.7531], ["O", 0.4339, 0.7394, 0.5687], ["Sm", 0.3577, 0.1951, 0.9807], ["O", 0.8995, 0.3283, 0.1786], ["O", 0.1697, 0.5692, 0.1702], ["Sm", 0.0216, 0.8982, 0.4428], ["O", 0.639, 0.9304, 0.8461], ["O", 0.2844, 0.7495, 0.0661], ["O", 0.9828, 0.7434, 0.3049], ["O", 0.4947, 0.4765, 0.1832], ["Sm", 0.3872, 0.8068, 0.2148], ["Sm", 0.7763, 0.5638, 0.7239], ["O", 0.1257, 0.5127, 0.5778], ["O", 0.9183, 0.4416, 0.8174], ["O", 0.5366, 0.2319, 0.1531], ["O", 0.0113, 0.2659, 0.9608], ["O", 0.1011, 0.0186, 0.8237], ["Sm", 0.7043, 0.0703, 0.9681], ["O", 0.34, 0.0453, 0.8517], ["O", 0.9403, 0.8419, 0.0598], ["Sm", 0.989, 0.0216, 0.9806], ["Sm", 0.434, 0.1895, 0.4997], ["O", 0.0591, 0.1892, 0.2891], ["O", 0.2075, 0.406, 0.3502], ["O", 0.8567, 0.0048, 0.8406], ["O", 0.769, 0.7096, 0.8778], ["O", 0.8897, 0.9381, 0.5764], ["O", 0.2205, 0.2799, 0.8375], ["O", 0.594, 0.1571, 0.3958], ["O", 0.3877, 0.4005, 0.9403], ["O", 0.7302, 0.2551, 0.9282], ["Sm", 0.7778, 0.8554, 0.7179], ["O", 0.4664, 0.5337, 0.6829], ["Sm", 0.2504, 0.8889, 0.9192], ["Sm", 0.6308, 0.3247, 0.3029], ["O", 0.9401, 0.5359, 0.0855], ["Sm", 0.8503, 0.5335, 0.2583], ["O", 0.6918, 0.4389, 0.6036], ["Sm", 0.6678, 0.3001, 0.7302], ["O", 0.8535, 0.0972, 0.1164], ["O", 0.681, 0.5156, 0.35], ["O", 0.1265, 0.024, 0.5482], ["Sm", 0.0832, 0.3852, 0.1771], ["O", 0.657, 0.937, 0.1019], ["O", 0.9007, 0.016, 0.3302], ["Sm", 0.6198, 0.7806, 0.9686], ["O", 0.1441, 0.9726, 0.0791], ["O", 0.1196, 0.74, 0.9196], ["O", 0.5167, 0.6825, 0.3382], ["O", 0.2674, 0.8122, 0.7138], ["Ta", 0.9068, 0.1751, 0.2543], ["O", 0.9335, 0.698, 0.7299], ["O", 0.7273, 0.6902, 0.1881], ["Sm", 0.811, 0.8674, 0.2116], ["O", 0.4607, 0.7656, 0.8482], ["O", 0.3637, 0.1716, 0.3188], ["Sm", 0.2559, 0.5697, 0.9859], ["O", 0.6772, 0.4708, 0.8615], ["O", 0.4947, 0.2481, 0.6856], ["Sm", 0.5324, 0.0444, 0.2411], ["O", 0.4798, 0.3851, 0.4191], ["O", 0.5174, 0.6974, 0.1012], ["Sm", 0.7517, 0.0713, 0.4768], ["O", 0.5345, 0.1695, 0.9114]]}, "run_times": ["r²SCAN and HSE06 on the channel's crystal in our DFT code (4 atoms): 11 s on 16 vCPUs (Intel Xeon).", "melt, quench and vibrations of the glass with PET-MAD, 6 runs (99 atoms): 918 to 1,088 s each on 4 vCPUs (Intel Xeon).", "r²SCAN relaxation of the glass in our DFT code, 6 runs (99 atoms): 231 to 822 s each on 16 vCPUs (AMD EPYC, Intel Xeon).", "levels of the glass in our DFT code, once with HSE06 and twice with dielectric-dependent PBE0, 6 runs (99 atoms): 225 to 542 s each on 16 vCPUs (AMD EPYC, Intel Xeon).", "melt and quench of the insulator on the channel with PET-MAD, 10 runs (281 atoms): 718 to 1,325 s each on 16 vCPUs (AMD EPYC, Intel Xeon).", "r²SCAN relaxation of the stack in our DFT code, 10 runs (371 atoms): 453 to 1,570 s each on 16 vCPUs (AMD EPYC, Intel Xeon)."]}